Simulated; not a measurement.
{"formula": "Ag5As", "space_group": "Cm", "property": "Bader charges", "method": {"name": "r²SCAN, with Bader's analysis of the density", "program": "our DFT code", "known_error": "In our tests on over 100 crystals, our DFT code's and VASP's mean charges of an element differed by 0.01 e in the median, and by about 0.3 e at most, in perchlorates, where our DFT code's match a calculation with all the electrons."}, "notes": ["Sites are numbered by element in the order of the structure's list, and are given only where an element's atoms differ by 0.05 e or more.", "A Bader charge is not an oxidation state: in a salt it's usually smaller, and in an alloy it also counts how the atoms share the space.", "Our own script averages the atoms' charges, and gives any maximum of the density on a bond between two like atoms of a non-metal or metalloid to those atoms.", "Electrons between the atoms, as in an electride, count as an atom's unless the density has a maximum there."], "values": {"mean_charges_e": {"Ag": 0.05, "As": -0.25}, "charges_of_unlike_sites_e": {"Ag1": 0.07, "Ag2": 0.05, "Ag3": 0.05, "Ag4": 0.05, "Ag5": 0.02}, "mean_basin_volumes_Å3": {"Ag": 17.3, "As": 19.4}}, "structure": {"cell": {"a": 10.776, "b": 2.909, "c": 6.962, "beta": 104.37}, "sites": [["Ag", "2a", 0, 0, 0], ["Ag", "2a", 0.0515, 0, 0.6099], ["Ag", "2a", 0.3291, 0, 0.6672], ["Ag", "2a", 0.3915, 0, 0.2847], ["Ag", "2a", 0.6655, 0, 0.3348], ["As", "2a", 0.725, 0, 0.9547]], "relaxed_in": "r²SCAN", "starting_structure": "a calculated one from the Alexandria database"}, "ground_state": {"method": "r²SCAN", "program": "our DFT code", "energy_above_hull_meV_per_atom": 73, "magnetic_order": "none"}, "run_times": {"this_property": ["Our DFT code, r²SCAN single point with Bader charges (6 atoms, 960 k-points): 84 s on 4 vCPUs (Intel Xeon)."]}}